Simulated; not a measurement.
{"formula": "FePS", "space_group": "P2_1/c", "property": "surface energy and band edges", "of": {"face": "(0 1 0)", "termination": "PS, with 2 Fe at 0.69 Å beneath it as cut"}, "method": {"name": "r²SCAN on a slab, with HSE06 for the band edges that are marked so", "program": "dft", "known_error": "In our tests on ten faces, ionisation energies were on average 0.4 eV off in HSE06 and 0.8 in r²SCAN, and up to 1.1 and 1.7 too low (MgO), and seven faces' affinities 0.3 and 0.4 eV off on average, and up to 0.9 and 1.2; the surface energy is untested."}, "notes": ["The slab has no spin, so any moment that Fe would take up at the face is left out.", "The band edges given are the crystal's own.", "The surface stress is rough: in our test on one face of a metal, it went from 0.8 to 1.9 N/m with the mesh and the thickness.", "The cut breaks 7.0 Fe–P (2.27 Å) and 7.0 Fe–S (2.20 Å) bonds per nm², for the two new faces together.", "The slab is bare and stoichiometric. A learned potential (PET-OMat) chose its cut and starting positions, from which r²SCAN relaxed it, with its middle held. A reconstruction may have been missed."], "caution": "Some of these results are doubtful; see the notes after them.", "structure": {"cell": {"a": 5.5, "b": 5.489, "c": 5.544, "beta": 111.11}, "sites": [["Fe", "4e", 0.2235, 0.0008, 0.2075], ["P", "4e", 0.3524, 0.6264, 0.1266], ["S", "4e", 0.1596, 0.1255, 0.8162]], "relaxed_in": "r²SCAN", "starting_structure": "a calculated one from the Materials Project", "slab": {"atoms": 36, "thickness_A": 16.5, "surface_cell": {"a": 5.5, "b": 5.54, "gamma": 111.1}}}, "values": {"surface_energy_J_per_m2": 1.45, "ionisation_energy_eV": 5.48, "electron_affinity_eV": 4.81, "ionisation_energy_hse06_eV": 5.84, "electron_affinity_hse06_eV": 4.65, "work_function_eV": 4.8, "gap_at_face_eV": 0.0, "tensile_surface_stress_averaged_over_directions_N_per_m": 0.1, "outer_atoms_move_out_from_slab_middle_A": {"S": 0.04, "P": -0.07}}, "ground_state": {"method": "r²SCAN", "program": "dft", "energy_above_hull_meV_per_atom": 37, "magnetic_order": "none"}, "notes_on_the_results": {"notes": ["The face has states of its own at the Fermi level. Moments or a larger reconstruction could open a gap and lower the energy.", "The band edges in HSE06 rest on its gap for the crystal, of 1.19 eV. If this gap lies between the filled and the empty d levels of Fe, HSE06 may overstate it, since in pyrite it sets such levels over 1 eV farther apart than GW does (Zhang and Jiang, 2021, Front. Chem. 9, 747972).", "HSE06 was run on a mesh that is coarse for a slab with no gap, so its band edges are less sure.", "The remaining notes are on the crystal's structure and ground state.", "The crystal lies 37 meV per atom above another structure of this formula, one from our own calculations in space group P2_1/c too but with its atoms arranged differently.", "At its size, the gap in r²SCAN is typically 20 to 40% too narrow, by our tests, and can be under half the real one."]}, "run_times": {"this_property": ["The learned potential PET-OMat, first guess at the structure, which DFT may not use (12 atoms): 13 s on 4 vCPUs (Intel Xeon).", "The learned potential PET-OMat, screening and relaxations of candidate slabs, 3 runs (at most 128 atoms): from 39 s (1 face) to 4.2 min (14 faces) on 16 vCPUs (AMD EPYC), summing to 5.5 min.", "r²SCAN relaxation in a fixed cell, 8 runs (cell with vacuum): from 12 s (24 atoms, 49 k-points, 4 steps) to 49 s (36 atoms, 49 k-points, 7 steps) on 16 vCPUs (AMD EPYC), summing to 3.4 min.", "r²SCAN single point, 8 runs: from 9 s (24 atoms, 36 k-points, cell with vacuum) to 49 s (36 atoms, 100 k-points, cell with vacuum) on 16 vCPUs (AMD EPYC), summing to 3.5 min.", "r²SCAN single point, 4 runs: from 13 s (12 atoms, 252 k-points) to 19 s (24 atoms, 16 k-points, cell with vacuum) on 4 vCPUs (AMD EPYC), summing to 61 s.", "HSE06 single point with band energies (12 atoms, 96 k-points, bands at 4 k-points): 26 s on 16 vCPUs (AMD EPYC).", "r²SCAN single point with band energies, 2 runs (12 atoms, bands at 1 k-point): 11 s (96 k-points) and 13 s (144 k-points) on 4 vCPUs (AMD EPYC).", "r²SCAN single point with band energies (36 atoms, 36 k-points, bands at 38 k-points, cell with vacuum): 40 s on 16 vCPUs (AMD EPYC).", "HSE06 single point, 3 runs (24 atoms, cell with vacuum): from 28 s (9 k-points) to 70 s (16 k-points) on 16 vCPUs (AMD EPYC), summing to 2.4 min.", "Together these used 4.4 vCPU-hours.", "These runs were for 3 cuts of its faces together."]}}